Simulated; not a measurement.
{"formula": "Ni2GeSi", "space_group": "P2_1/m", "property": "phonon-limited electrical resistivity", "method": {"name": "Harmonic phonons and their coupling to the electrons by linear response in r²SCAN, without spin–orbit coupling, and then the Boltzmann equation, whose result our own script scales to the converged plasma energy", "program": "dft", "known_error": "In our tests it gave 0.35 to 1.6 times the measured resistivities of 37 compounds, and typically 0.85 times."}, "notes": ["The resistivity is the ordered model's. Scattering by disorder is left out, and can far outweigh the phonons', so the disordered alloy's may be many times higher.", "The mesh of phonons stands for a supercell 11 Å wide. The electrons' smearing of 0.4 eV, with which the phonons were calculated, can hide a weak charge-density wave.", "The resistivity that is given without an axis is the inverse of the conductivity's mean over directions, the mean free path is a mean too, and the plasma energy a root mean square.", "In our tests on 20 superconductors, λ in r²SCAN was typically 1.5 times the value inferred from experiment."], "structure": {"cell": {"a": 5.214, "b": 3.381, "c": 5.72, "beta": 90.08}, "sites": [["Ni", "2e", 0.001, 0.25, 0.2977], ["Ni", "2e", 0.5109, 0.25, 0.1806], ["Ge", "2e", 0.6874, 0.25, 0.588], ["Si", "2e", 0.1834, 0.25, 0.9211]], "relaxed_in": "r²SCAN", "starting_structure": "an ordered model of a disordered alloy, made by putting other elements into a structure from the Materials Project or the Crystallography Open Database and relaxing it with the learned potential PET-OMat"}, "values": {"resistivity_300K_microohm_cm": 10, "principal_resistivity_300K_microohm_cm": [9.9, 10, 12], "directions_of_principal_resistivity": ["along b", "at 16° to a", "at 17° to c"], "resistivity_rise_300K_percent_per_K": 0.38, "resistivity_77K_microohm_cm": 1.4, "resistivity_of_8nm_wire_along_best_of_three_axes_300K_microohm_cm": 19, "current_weighted_mean_free_path_300K_nm": 13, "drude_lifetime_300K_fs": 17, "electronic_thermal_conductivity_by_wiedemann_franz_300K_W_per_m_K": 70, "plasma_energy_eV": 5.3, "principal_plasma_energy_eV": [4.7, 5.5, 5.6], "directions_of_principal_plasma_energy": ["at 6° to c", "along b", "at 6° to a"], "root_mean_square_fermi_speed_1e6_m_per_s": 0.71, "states_of_both_spins_at_fermi_level_per_eV_per_atom": 0.27, "electron_phonon_coupling_lambda": 0.23, "transport_electron_phonon_coupling": 0.27, "phonon_energy_below_which_half_of_the_transport_coupling_lies_meV": 19, "phonon_energy_below_which_half_of_the_resistivity_at_77K_lies_meV": 16}, "ground_state": {"method": "r²SCAN", "program": "dft", "energy_above_hull_meV_per_atom": 33, "magnetic_order": "none"}, "notes_on_the_results": {"notes": ["In μΩ cm, the resistivity is 1207 times the transport coupling, λ_tr, over the square of the plasma energy in eV, times 0.93 for how fully 300 K excites the phonons, and times 0.95 for the rest: the current favours the states that scatter least, and the bands change within kT of the Fermi level. The rise with temperature and the value at 77 K are by Ziman's formula, which at 77 K lay 10 to 80% above the full Boltzmann equation in our tests.", "The wire is a square one along a, the best of three directions at right angles, whose walls scatter every electron diffusely. Wires in other directions may differ: in our two tests on cubic metals, they gave up to 7% more in NiAl, and about twice as much in ReO₃.", "The mean free path isn't scaled to the converged plasma energy, and its convergence with the mesh for the Fermi surface wasn't checked. With an eighth of the points on the mesh for the Fermi surface, the resistivity comes out 3% lower, and changes by up to 4% along single directions, and the wire's differs by 5%. The full mesh's density of states is within 3% of the converged one. The phonons' own mesh wasn't refined. The phonons were calculated directly at only some of the wavevectors that would double the primitive cell, so an instability there could be missed. They are only interpolated at q = (0, 0, 0.5), q = (0, 0.5, 0), q = (0.5, 0, 0), q = (0.5, 0, −0.5), q = (0.5, 0.5, 0) and q = (0.5, 0.5, −0.5) in the reciprocal axes of the cell that is given."]}, "run_times": {"this_property": ["r²SCAN single point (8 atoms, 90 k-points): 8 s on 4 vCPUs (AMD EPYC).", "r²SCAN single point (8 atoms, 840 k-points): 9 s on 16 vCPUs (Intel Xeon).", "r²SCAN relaxation (8 atoms, 400 k-points, 6 steps): 10 s on 16 vCPUs (AMD EPYC).", "r²SCAN DFPT electron–phonon coupling with its ground state, Boltzmann resistivity and Eliashberg equations (8 atoms, 486 k-points, 18-point q-mesh, 9,216-point fine k- and q-mesh): 2.8 h on 60 vCPUs (Intel Xeon).", "Together these used 169 vCPU-hours."]}}